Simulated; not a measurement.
{"formula": "NaGaCr2O8", "space_group": "C2/m", "property": "large polarons", "method": {"name": "r²SCAN, by Fröhlich's model and Feynman's solution of it, from the band masses, the Born charges and the vibrations at Γ", "program": "dft", "known_error": "In our tests on six simple semiconductors and halides, the electrons' coupling lay within 20% of the value that follows from measurements in five (listed by Devreese, arXiv:cond-mat/0004497) and was half of it in CuCl (whose measured phonon we took from memory), and holes, edges of d or f bands and compounds of Pb, Bi or Po weren't tested."}, "notes": ["Masses are in electron masses, at the polar phonons' energy from each band edge, and α is the Fröhlich coupling. The model leaves out short-range forces, which can trap a carrier whatever its α.", "Here k is in the reciprocal vectors of the cell that is given.", "The remaining notes are on the crystal's structure and ground state.", "The gap in r²SCAN is typically 20 to 30% too narrow, by our tests."], "caution": "Some of these results are doubtful; see the notes after them.", "structure": {"cell": {"a": 8.435, "b": 5.461, "c": 6.819, "beta": 90.57}, "sites": [["Na", "2a", 0, 0, 0], ["Ga", "2c", 0, 0, 0.5], ["Cr", "4i", 0.3624, 0, 0.7254], ["O", "4i", 0.2295, 0, 0.5501], ["O", "4i", 0.281, 0, 0.934], ["O", "8j", 0.026, 0.2474, 0.294]], "relaxed_in": "r²SCAN", "starting_structure": "a calculated one from the Materials Cloud three-dimensional crystals database, as copied in the data set Massive Atomic Diversity"}, "values": {"electron_frohlich_coupling": 4.03, "electron_polaron_binding_meV": 246, "electron_polaron_mass_m_e": 6.9, "hole_frohlich_coupling": null, "hole_polaron_binding_meV": null, "hole_polaron_mass_m_e": null, "mean_longitudinal_polar_phonon_meV": 58}, "ground_state": {"method": "r²SCAN", "program": "dft", "energy_above_hull_meV_per_atom": 0, "magnetic_order": "none"}, "notes_on_the_results": {"notes": ["ε∞ is 3.56 and ε₀ is 8.04, and 1/ε∞ − 1/ε₀, as a mean over directions, is 0.153. The longitudinal polar modes that screen most lie between 30 and 129 meV. One mean stands for them only roughly.", "Electrons, at a point near k = (1, 0.24, 0): the conductivity mass is 2.6, and α uses ⟨√m⟩² = 2.6. Summed over the polar modes, α is 4.03, and with a mean phonon of 58 meV the length √(ħ/2mω) is 5.0 Å. The polaron is bound by 246 meV, and its mass is 6.9. So heavy a carrier, with so short a length, may really be a small polaron, which this model doesn't describe.", "Holes, at the zone-boundary point k = (0, 0, 0.5): the conductivity mass is 2.2, and α uses ⟨√m⟩² = 2.8. Summed over the polar modes, α is 4.10, and with a mean phonon of 57 meV the length √(ħ/2mω) is 4.9 Å. The polaron is bound by 250 meV, and its mass is 9.8. With the band's anisotropy, the coupling is taken to add to the polaron's mass as α = 5.25 would in a round band. By direction and band, the masses run from about 1.2 to 18 or more, so one mass stands for them only roughly. So heavy a carrier, with so short a length, may really be a small polaron, which this model doesn't describe. None of these numbers for the holes counts as a value, since in r²SCAN another valley at the zone-boundary point k = (1, 0, 0), or a flat stretch of the band, lies within 0.05 eV of their edge, and the model leaves that out."]}, "run_times": {"this_property": ["r²SCAN DFPT Γ-point phonons, permittivity and Born charges with their ground state (12 atoms, 96 k-points, further k-points of its own for the field's response): 42 s on 16 vCPUs (Intel Xeon).", "r²SCAN single point with band energies (12 atoms, 60 k-points, bands at 196 k-points): 9 s on 16 vCPUs (Intel Xeon).", "r²SCAN single point with band energies, 4 runs (12 atoms, 60 k-points): from 10 s (bands at 11 k-points) to 25 s (bands at 105 k-points) on 4 vCPUs (Intel Xeon), summing to 57 s.", "Together these used 17 vCPU-minutes."]}}